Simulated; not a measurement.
{"film": "amorphous In–Ga–Zn oxide (In:Ga:Zn = 1:1:2)", "defect": "one H in an oxygen vacancy", "method": "Plane-wave PAW DFT in VASP 6.6.1, with the potentials In_d, Ga_d_GW, Zn, O and H, at 450 eV, in a periodic amorphous cell of about 72 metal atoms, made self-consistent at the one k-point (¼, ¼, ¼). Each run begins with a rough one in PBEsol, which in a charged cell gives a BRMIX warning, as it starts from neutral atoms. Every run is a single point at a structure that r²SCAN relaxed in our DFT code, in a cell that a learned potential had quenched. A defect's structure is a minimum from a search about one site. It needn't be the lowest there, nor its charge the stable one. The cell has one defect for about 100 O, and a uniform background cancels any charge. Its O are matched to the perfect film's by the least movement, which also names any vacant site, and a distance from the defect is from the nearest of that site and its H. r²SCAN and LAK are meta-GGAs, and HSE06 is a screened hybrid. A shift is a core electron's binding energy, as XPS sees it, less its element's mean in the perfect cell. An initial-state shift has no hole, and is that of the depth of r²SCAN's 1s level, for the metals too. A shift with the hole comes from the cost in total energy of taking an electron from one atom's O 1s, In 3d, Ga 2p or Zn 2p shell and out of the cell, while the valence electrons relax, without spin, and the atoms and the other core electrons are held. That cost less the 1s level's depth is set against its mean over eight O, or two atoms of that metal, drawn at random from the perfect cell, and the difference is added to the initial-state shift. A defect's cell is aligned with the perfect one on the levels of the half of the atoms that lie furthest from the defect. The atoms described are any hydroxyl's O, the nearest metal to any H on metal and, where electrons are trapped, the nearby metal or pair of metals whose spheres gain most s electrons in r²SCAN. Beside an H, those must also match the metals that hold the electrons in our DFT code. If that leaves no O or no metal, the most changed one is added, which is that within 4 Å whose 1s level the defect moves most, up or down. In, Ga and Zn count as bonded to O within 2.65, 2.35 and 2.5 Å, and to H within 2.45, 2.2 and 2.25, and H to O within 1.3.", "film's_making": "The film is modelled by 8 cubic, periodic and stoichiometric cells of 162 atoms, with no surface and no hydrogen of their own. A learned potential cooled each from a melt, at 30 K/ps from 1,900 to 700 K, at no pressure. Most compositions were cooled more slowly, but those like this one then tend to crystallise. r²SCAN relaxed the cells to zero pressure, though a cube keeps a shear stress of about 1 GPa, and aged them: it put a vacancy (neutral, and +2) or a proton at each O, or a hydride beside each metal atom, relaxed, undid that and relaxed again, and kept any form that was over 0.04 eV lower with no O–O or metal–metal bond. A wider search can still find lower ones. A sputtered or ALD film isn't made so, and its structure may differ.", "known_errors": "An initial-state shift can have the wrong sign beside a defect: in our first 450 or so defects, r²SCAN's hole added 0.4 to 1.0 eV at a hydroxyl, and took 0.3 to 1.0 eV from a metal with trapped electrons, 0.2 ± 0.1 from a hydride's metal and 0.1 ± 0.2 from an O beside a vacancy. Beside a charged defect that was alone, with no free carriers, the shifts would be roughly 0.2 eV higher for each positive charge and lower for each negative one, which can be 100% of them, and that isn't added. The few drawn atoms leave the zero of the shifts with a hole unsure by about 0.04 eV, or 8% of a shift of 0.5 eV. In five defects' cells, a cutoff of 600 eV or four k-points moved r²SCAN's shifts by at most 0.01 eV, or 2% of their mean size. Between gases, such shifts were within about 5% of those of PySCF with all electrons, though each metal had only two or three gases. No larger cell was tried, and no second code has repeated a film.", "lab_check": "Against hydroxyls' measured O 1s shifts in eight crystalline hydroxides and oxyhydroxides, r²SCAN's were 14% (0.16 eV) off on average, mostly too small, which passes our bar of 25%. LAK's and HSE06's were 12% off. In amorphous InGaZnO₄, ZnGa₂O₄ and ZnAl₂O₄, seven separations of O 1s from a metal's line, less the same in that metal's own oxide, were 92% (0.23 eV) off in r²SCAN, which misses that bar, though the sources themselves scatter by 0.1 to 0.3 eV. The shifts of metal–metal bonds in GaSe and InSe had the right sign and were 33% too small, but are too few for a test. No shift at a vacancy or a hydride was checked.", "series": "XPS shifts: single H atoms in oxygen vacancies in amorphous In–Ga–Zn oxide (In:Ga:Zn = 1:1:2)", "cell": {"name": "cell 2, site 153", "atoms_with_no_defect": "In18 Ga18 Zn36 O90", "side_Å": 12.79, "film's_density_g/cm³": 5.67}, "charge": "+1", "hydrogen_is": "H on metal", "metals_about_the_vacant_site_in_the_perfect_film": "InGaZn2", "atoms_within_4_Å_of_the_defect_or_described_below,_by_their_numbers_in_this_cell,_xyz_in_Å": "the vacant site: -0.02 -0.37 -0.06; H 161: 0.00 0.00 0.00; Ga 27: 1.21 0.91 0.73; Zn 40: 0.47 -0.12 -1.85; In 8: -2.20 0.14 -0.27; Zn 59: 0.45 -2.74 -0.09; O 109: 0.98 -1.94 -1.86; O 74: -1.31 0.63 -2.27; O 97: 2.70 0.18 -0.01; O 84: 1.06 0.31 2.49; O 123: -2.04 -0.02 2.01; O 76: -0.60 -2.62 1.63; O 106: 1.09 2.65 0.28; O 134: -2.02 2.26 0.00; O 95: -2.64 -1.77 -0.98; O 158: 1.41 1.45 -2.59; In 14: -0.59 -1.19 3.14; Zn 36: 3.13 -1.46 0.90; O 149: 2.08 -3.10 0.96; Zn 48: -0.56 3.48 0.87; O 136: -0.97 -3.97 -0.78; Zn 47: -1.78 -2.87 -2.30; Zn 63: -2.67 1.93 1.89; Zn 67: -1.92 2.74 -1.98; Zn 68: 1.59 3.23 -1.52", "about_this_form": ["A wider search in r²SCAN has since found a lower form at this site and charge."], "atoms": [{"line": "O 1s of atom 123", "is": "the most changed O within 4 Å", "neighbours_(and_how_many_O_each_metal_has)": "Zn at 2.05 Å (4 O), In at 2.18 Å (6 O), In at 2.21 Å (5 O), In at 2.29 Å (5 O)", "from_the_defect_Å": 2.87, "in_the_perfect_film": "In at 2.12 Å (6 O), Zn at 2.14 Å (5 O), In at 2.16 Å (5 O), Zn at 2.17 Å (5 O)", "moved_from_there_Å": 0.73, "initial-state_shift_in_r²SCAN_eV": -0.14, "of_which_the_change_from_the_perfect_film_eV": 0.52, "shift_with_the_hole_eV": {"r²SCAN": -0.49, "LAK": -0.49, "HSE06": -0.49}}, {"line": "Ga 2p of atom 27", "is": "the nearest metal to an H on metal", "neighbours": "O at 1.80, 1.82 and 1.86 Å; H at 1.68 Å; nearest metal Zn at 2.88 Å", "from_the_defect_Å": 1.68, "in_the_perfect_film": "O at 1.81, 1.84, 1.87 and 1.89 Å; nearest metal Zn at 2.93 Å", "moved_from_there_Å": 0.1, "initial-state_shift_in_r²SCAN_eV": 0.23, "of_which_the_change_from_the_perfect_film_eV": 0.42, "shift_with_the_hole_eV": {"r²SCAN": 0.02, "LAK": 0.03, "HSE06": 0.02}}], "other_atoms_within_4_Å": {"columns": "the atom (and its neighbours), its distance from the defect in Å, its initial-state shift in r²SCAN, and the change in that from the perfect film, in eV", "rows": ["Zn 40 (3 O and 1 H, was 4 O) 1.88 0.63 0.65", "In 8 (5 O and 1 H, was 5 O) 2.22 0.15 0.08", "Zn 59 (4 O, was 5 O) 2.41 0.13 0.30", "O 109 (Zn3, was Zn4) 2.59 0.17 0.21", "O 74 (InZn3, was InGaZn2) 2.70 0.00 0.18", "O 97 (GaZn2) 2.71 -0.09 0.14", "O 84 (InGa2) 2.73 0.63 0.29", "O 76 (In2Zn2) 2.87 -0.11 0.20", "O 106 (GaZn2) 2.88 -0.21 0.13", "O 134 (InZn3) 3.03 -0.23 -0.05", "O 95 (In2Zn2, was InZn2) 3.10 -0.01 0.15", "O 158 (GaZn3) 3.28 0.43 0.25", "In 14 (6 O) 3.34 0.26 0.36", "Zn 36 (4 O) 3.47 -0.10 0.08", "O 149 (InZn3) 3.59 -0.19 0.00", "Zn 48 (4 O) 3.63 -0.20 0.11", "O 136 (InZn3) 3.79 -0.41 -0.12", "Zn 47 (4 O) 3.79 0.29 0.06", "Zn 63 (4 O, was 5 O) 3.80 -0.06 0.14", "Zn 67 (5 O, was 4 O) 3.89 0.09 -0.09", "Zn 68 (4 O) 3.91 0.17 0.04"]}, "initial-state_shifts_in_r²SCAN_of_the_cell's_89_O": {"mean_change_from_the_perfect_film_of_the_12_within_4_Å_eV": 0.16, "greatest_eV": {"here": 1.12, "at_the_same_sites_in_the_perfect_film": 0.83}, "number_over_+0.8_eV": {"here": 3, "at_the_same_sites_in_the_perfect_film": 2}}, "rough_addition_to_the_shifts_beside_the_defect_if_it_were_alone,_with_no_background_or_free_carriers,_as_a_point_charge_in_the_film's_calculated_static_permittivity_eV": 0.23, "mean_seconds_for_one_hole_on_16_vCPUs,_with_the_last_two_starting_from_r²SCAN's_orbitals": {"the start in PBEsol": 249, "r²SCAN": 376, "LAK": 468, "HSE06": 2652}, "run_times": ["r²SCAN ground state, with core levels and field gradients, in VASP, 2 runs (162 atoms): 501 to 608 s each on 16 vCPUs (AMD EPYC, Intel Xeon).", "single points with a core hole in r²SCAN, then LAK, then HSE06, in VASP, 2 runs (162 atoms): 3,355 to 4,141 s each on 16 vCPUs (AMD EPYC, Intel Xeon).", "LAK ground state, with core levels and field gradients, in VASP (162 atoms): 775 s on 16 vCPUs (AMD EPYC).", "HSE06 ground state, with core levels and field gradients, in VASP (162 atoms): 3,676 s on 16 vCPUs (AMD EPYC)."]}